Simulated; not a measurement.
{"formula": "PbMg3Br8", "space_group": "R-3m", "property": "band gap", "method": {"name": "HSE06, without phonons or spin–orbit coupling, but for the values that name the coupling", "program": "dft", "known_error": "In our tests on ten halides of Tl or Pb, HSE06 without spin–orbit coupling missed the measured gap by 0.3 eV on average, either way."}, "notes": ["HSE06's band edges were sought on its k-mesh, at points where the ground state's bands lie at or near their edges, and where its own levels pointed to a narrower gap. So a place that symmetry doesn't fix is usually taken from those bands, and is only rough.", "The change that spin–orbit coupling makes to the gap is from HSE06 made self-consistent with it.", "In our tests on five halides of Tl or Pb, HSE06's gap with the coupling was 0.4 to 1.0 eV narrower than the measured one.", "Coordinates of k are in the reciprocal axes of the conventional cell."], "structure": {"cell": {"a": 8.012, "c": 18.82}, "sites": [["Pb", "3a", 0, 0, 0], ["Mg", "9e", 0.5, 0, 0], ["Br", "6c", 0, 0, 0.2541], ["Br", "18h", 0.1513, 0.8487, 0.5851]], "relaxed_in": "r²SCAN+rVV10", "starting_structure": "a calculated one from the Alexandria database"}, "values": {"band_gap_eV": 4.23, "gap_type": "indirect", "valence_top_at": "near k = (0.22, 0.39, 1)", "conduction_bottom_at": "near k = (0, 0, 0.5)", "least_direct_gap_eV": 4.64, "least_direct_gap_at": "zone-boundary point k = (0.5, 0, 0.5)", "band_gap_with_spin_orbit_eV": 3.63, "least_direct_gap_with_spin_orbit_eV": 4.1}, "ground_state": {"method": "r²SCAN+rVV10", "program": "dft", "energy_above_hull_meV_per_atom": 46, "band_gap_eV": 3.77, "band_gap_with_spin_orbit_eV": 3.17, "magnetic_order": "none"}, "notes_on_the_results": {"notes": ["The remaining notes are on the crystal's structure and ground state.", "The crystal's relaxation began in space group C2/m with 12 atoms in the primitive cell, and ended within 0.03 Å of the higher symmetry of space group R-3m."]}, "run_times": {"this_property": ["HSE06 single point with band energies, 2 runs (12 atoms): 11 s (12 k-points, bands at 3 k-points) and 18 s (16 k-points, bands at 7 k-points) on 16 vCPUs.", "HSE06+SOC single point with band energies (12 atoms, 12 k-points, bands at 3 k-points): 1.8 min on 16 vCPUs (Intel Xeon).", "Together these used 36 vCPU-minutes."]}}